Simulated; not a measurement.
{"formula": "La2AgZn4In3", "space_group": "P-4m2", "property": "Bader charges", "method": {"name": "r²SCAN, with Bader's analysis of the density", "program": "our DFT code", "known_error": "In our tests on over 100 crystals, our DFT code's and VASP's mean charges of an element differed by 0.01 e in the median, and by about 0.3 e at most, in perchlorates, where our DFT code's match a calculation with all the electrons."}, "notes": ["Sites are numbered by element in the order of the structure's list, and are given only where an element's atoms differ by 0.05 e or more.", "A Bader charge is not an oxidation state: in a salt it's usually smaller, and in an alloy it also counts how the atoms share the space.", "Our own script averages the atoms' charges, and gives any maximum of the density on a bond between two like atoms of a non-metal or metalloid to those atoms.", "Electrons between the atoms, as in an electride, count as an atom's unless the density has a maximum there."], "values": {"mean_charges_e": {"La": 1.49, "Ag": -0.58, "Zn": -0.29, "In": -0.41}, "charges_of_unlike_sites_e": {"Zn1": -0.27, "Zn2": -0.26, "Zn3": -0.32, "In1": -0.21, "In2": -0.51}, "mean_basin_volumes_Å3": {"La": 24.7, "Ag": 23.3, "Zn": 18.9, "In": 25.2}}, "structure": {"cell": {"a": 4.504, "c": 11.033}, "sites": [["La", "2g", 0, 0.5, 0.253], ["Ag", "1a", 0, 0, 0], ["Zn", "1c", 0.5, 0.5, 0.5], ["Zn", "1d", 0, 0, 0.5], ["Zn", "2g", 0, 0.5, 0.8691], ["In", "1b", 0.5, 0.5, 0], ["In", "2g", 0, 0.5, 0.634]], "relaxed_in": "r²SCAN", "starting_structure": "a calculated one from the Alexandria database"}, "ground_state": {"method": "r²SCAN", "program": "our DFT code", "energy_above_hull_meV_per_atom": 33, "magnetic_order": "none"}, "run_times": {"this_property": ["Our DFT code, r²SCAN single point with Bader charges (10 atoms, 384 k-points): 45 s on 4 vCPUs (AMD EPYC)."]}}